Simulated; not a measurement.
{"step": "AlH3(N(CH3)3)* → AlH2(N(CH3)3)* + H*", "covered_by": "(Cp)*, 4 in the cell, or 2.3 a nm²", "abbreviations": {"Cp": "cyclopentadienyl, C5H5"}, "face": "Mo(110)", "about": "Part of a network of reactions for the thermal atomic layer deposition of Mo on itself. The slab was cut from the crystal at rev-vdW-DF2's lattice (a = 3.149 Å), and is 6.7 Å thick, with its lowest 50% of atoms held. In rev-vdW-DF2's tests of this slab with Cl, CO and an adatom, a finer k-mesh than the energies' moved an energy of adsorption by up to 0.03 eV (1.5%), a wider cell (where the site was the same) by 0.02 eV (0.8%), and more held layers by 0.02 eV (0.9%), where the percentages are of those energies' mean size. ", "method": "Plane-wave PAW DFT in our DFT code. rev-vdW-DF2 made the structures and vibrations, from starts that learned potentials proposed, and r²SCAN+rVV10, optB88-vdW and RPBE are single points on those structures. optB88-vdW is close kin to rev-vdW-DF2, so their agreement shows little. RPBE has no dispersion, so it binds large fragments too weakly, to the slab and to each other. A star marks what is adsorbed. Energies are electronic, with no zero-point energy unless they say so. PET-MAD ran with D3 dispersion. The slab is Mo100, with its lowest 50 atoms held, in a cell of 1.75 nm² by 25 Å, with a dipole correction. Its k-mesh is 2×2 shifted for structures and 3×3 for energies, which are extrapolated from a Gaussian smearing of 0.2 eV. Each energy had a search for lower electronic states. rev-vdW-DF2's also tested for a magnet, and the other methods have spin only where it found one. In a bond or a structure the slab's atoms are marked (s) and the layer's (l), and z is from the slab's highest atom under the layer alone. Atoms count as bonded within 1.22 times the sum of their covalent radii plus 0.1 Å, and hollows of different stacking aren't told apart. Wavenumbers are with the slab held still, so by the reduced mass the stretch of a bond to one of its atoms is too low, by up to about half where that atom is much the lighter. The layer is held still too, so the stretch of a heavy atom's bond to one of its light atoms can be several times too low. The layer's copies are spectators, and whatever the equation names is added to them. Every structure has that same count, which stay whole on the slab but are arranged anew, and its energy is taken against the layer alone, as its own search arranged it, which needn't be the lowest way. What is added can squeeze the spectators into the rest of a small cell, which can cost more than on a wide face at this coverage. Only a metal atom that is added, bare or in a complex, may bond to spectators, and not if one of its ligands is their like. Any other bond to one counts as another species, and so as another step. Whether such a layer would form, or last at a process's temperature, isn't tested here. Each reactant and product is at its lowest found, in a cell of its own with the whole layer. But AlH3(N(CH3)3)* was sought by landing the free molecule, so a lower form may lie behind a barrier. A path may pass through such a form, and the values still count from the given one.", "the_layer_alone_in_rev-vdW-DF2": {"copies_by_their_bonds": {"C to 1 Mo; C to 2 Mo (×4)": 4}}, "search": "The learned potential PET-MAD began 18 scans and 40 guesses with the bonds half made, tried tops in 64 further arrangements of the spectators, and refined the lowest. DFT tried 3 of its lowest paths, and a lower one may exist. Moves between sites, of the spectators too, are taken to be faster than the step.", "known_errors": ["Against 15 barriers of small molecules on Ru, Rh, Ir and NiAl, derived from measurements (three are those of functionals that match molecular beams, one of them RPBE), the mean absolute error was 0.41 eV (46% of the mean size) in rev-vdW-DF2, 0.50 (55%) in r²SCAN+rVV10, 0.35 (39%) in optB88-vdW and 0.16 (18%) in RPBE. On average rev-vdW-DF2 put the 7 from the gas 0.56 eV (77%) too low, the 5 splittings on the surface 0.29 eV (31%) too low and the 3 recombinations 0.28 eV (22%) too high. In rev-vdW-DF2, 29 differences between them of over 0.2 eV (0.87 on average) were 58% off, and 86% had the right sign. So rev-vdW-DF2 missed our pass mark (0.2 eV and 25%, with differences under 50% off and 85% right in sign). RPBE met it. Trends between faces are barely tested. No measured case had a halogen, a precursor or a large ligand, or was on Mo or a silicide.", "In all 26 whole reactions that were checked against tabulated enthalpies (of metal halides, carbonyls and RuO₄), all four methods put the way from the gaseous precursor to the film too far uphill, by a mean 1.6 to 1.9 eV a molecule (47% to 57% of the mean size). Their spread doesn't show this error, and how it's shared among the steps is unknown.", "That check is of clean faces. Among spectators only two values were checked, water's binding among O on Ru and CO's barrier to burning among O on Rh (with 0.44 of a layer, against the measured 0.5), and the mean absolute error was 0.18 eV (20% of the mean size) in rev-vdW-DF2, 0.33 (37%) in r²SCAN+rVV10, 0.18 (21%) in optB88-vdW and 0.27 (30%) in RPBE. These are too few for a pass.", "A lower arrangement may exist. A fragment that is no step's reactant has seldom had such a start.", "Of 161 random states and tops on covered faces, a search twice as long from another seed found one lower by over 0.1 eV for 29 (18%), by 1.12 eV at most, and only a higher one for 25. It found one for 1 of the 2 that had none.", "In 14 random cases with no spin in the narrower cells, VASP's r²SCAN+rVV10 gave the saddles' heights over their two ends within 0.008 eV of this program's on average (1.0% of their mean size), and 0.04 eV at worst."], "outcome": "The top is a saddle that was converged on DFT's forces, with a negative curvature along its mode. DFT relaxations from its two sides gave the structures before and after it. Those could stop at 0.05 eV/Å, so either may be a shelf and no true minimum.", "top_above_the_reactants_eV": {"covered": {"rev-vdW-DF2": 0.12, "r²SCAN+rVV10": 0.11, "optB88-vdW": 0.15, "RPBE": 0.15, "range": "0.04 eV, 30% of their mean size (0.04 eV without RPBE)"}, "clean": {"rev-vdW-DF2": 0.08, "r²SCAN+rVV10": 0.07, "optB88-vdW": 0.1, "RPBE": 0.08}}, "top_above_the_free_molecule_eV": {"covered": {"rev-vdW-DF2": -3.15, "r²SCAN+rVV10": -3.54, "optB88-vdW": -3.04, "RPBE": -1.63, "range": "1.91 eV, 67% of their mean size (0.50 eV without RPBE)", "signs": "agree"}, "clean": {"rev-vdW-DF2": -3.46, "r²SCAN+rVV10": -3.88, "optB88-vdW": -3.33, "RPBE": -2.51}}, "rise_of_the_top_from_the_clean_face_eV": {"rev-vdW-DF2": 0.31, "r²SCAN+rVV10": 0.34, "optB88-vdW": 0.28, "RPBE": 0.88, "range": "0.60 eV, 133% of their mean size (0.06 eV without RPBE)", "signs": "agree"}, "entrance": "PET-MAD pressed the molecule through the layer onto the slab and lifted it off in several ways, and DFT relaxed only the highest point of the lowest one or two, with the height of its centre held and springs that keep its bonds from stretching far, which can raise it. A point whose layer then moved by over 0.8 Å is passed over, so the easiest way in may be lower. It lay 4.0 Å from the slab, and at -0.38 eV against the free molecule in rev-vdW-DF2. So no clear barrier over the gas was seen, but the potential may hide one further in.", "rates": {"about": "By transition-state theory, at kT/h over the highest in free energy of the top and the two sides, with no tunnelling, diffusion or count of equivalent paths. Where two fragments meet, a constant is per site, and is to be multiplied by both coverages. The adsorbate's atoms vibrate harmonically on a rigid slab, with imaginary modes and those under 50 cm⁻¹ raised to that, which understates the entropy of what is loosely bound. They leave out the layer's own vibrations and the entropy of its arrangements. The products apart have no energy here, so no rise to them is counted.", "°C": [200, 300, 400], "forward": {"rev-vdW-DF2_zero_point_change_to_the_top_eV": -0.06, "rev-vdW-DF2_prefactor_over_the_top_at_300_°C_per_s": "1.1e+13", "log10_rate_constant_per_s": {"rev-vdW-DF2": [12.4, 12.6, 12.7], "r²SCAN+rVV10": [12.5, 12.7, 12.8], "optB88-vdW": [12.0, 12.3, 12.4], "RPBE": [12.1, 12.3, 12.5], "range": [0.5, 0.4, 0.4], "range_without_RPBE": [0.5, 0.4, 0.4]}}, "from_the_gas": {"about": "Of an ideal gas that is trapped at every collision, and then either leaves or takes this step, on 15 sites a nm². It assumes a free way to where the path begins, which may be a ready hole in the layer, so the real chance may be orders of magnitude lower.", "collisions_per_site_and_s_at_10_Pa": [8600.0, 7800.0, 7200.0], "log10_chance_per_collision_if_the_way_in_is_free": {"rev-vdW-DF2": [0.0, 0.0, 0.0], "r²SCAN+rVV10": [0.0, 0.0, 0.0], "optB88-vdW": [0.0, 0.0, 0.0], "RPBE": [0.0, 0.0, 0.0], "range": [0.0, 0.0, 0.0], "range_without_RPBE": [0.0, 0.0, 0.0]}}}, "in_rev-vdW-DF2": {"apart": {"AlH3(N(CH3)3)*": "Al to 3 Mo; H to 1 Mo (×3)", "H*": "H to 3 Mo"}, "along_the_path": {"before": {"eV_against_the_top_on_the_structures_mesh": -0.11, "parting_Al1–H17_Å": 1.78, "bonded": "Al to 3 Mo; H to 1 Mo (×3)"}, "top": {"eV_against_the_top_on_the_structures_mesh": 0.0, "parting_Al1–H17_Å": 2.21, "bonded": "Al to 3 Mo; H to 1 Mo (×2); H to 2 Mo"}, "after": {"eV_against_the_top_on_the_structures_mesh": -0.09, "parting_Al1–H17_Å": 2.84, "bonded": "Al to 3 Mo; H to 1 Mo (×2); H to 2 Mo"}}, "at_the_top": {"bonds_to_the_slab_Å": {"Al1–Mo(s)": [2.55, 2.58, 2.66], "H15–Mo(s)": [1.88], "H16–Mo(s)": [1.95], "H17–Mo(s)": [1.86, 2.17]}, "own_bonds_Å": {"Al1–N6": 2.04, "C2–N6": 1.49, "N6–C7": 1.49, "N6–C11": 1.49, "Al1–H15": 1.82, "Al1–H16": 1.75}, "bader_charge_e": -0.04, "bader_charges_e": {"Al1": 1.75, "C2": 0.27, "N6": -1.14, "C7": 0.28, "C11": 0.29}, "work_function_eV": {"the_layer_alone": 3.47, "with_it": 2.77}, "wavenumbers_cm-1": "369i 49 60 82 136 157 169 231 262 268 286 306 392 409 417 449 517 564 589 799 957 974 981 1033 1073 1082 1095 1216 1225 1225 1300 1329 1388 1389 1419 1426 1431 1432 1446 1453 1461 1478 2928 2930 2934 3013 3014 3015 3042 3044 3046", "to_the_nearest_spectators_Å": ["H5–H(l) 2.29", "H15–H(l) 2.38", "Al1–H(l) 3.04"], "structure_Å": "Al1 0.00 0.00 1.86; C2 0.23 1.82 4.06; H3 -0.74 2.20 3.72; H4 0.37 2.05 5.13; H5 1.02 2.29 3.46; N6 0.28 0.34 3.85; C7 1.60 -0.17 4.29; H8 2.39 0.31 3.70; H9 1.64 -1.26 4.14; H10 1.75 0.05 5.36; C11 -0.80 -0.31 4.64; H12 -1.77 0.10 4.34; H13 -0.64 -0.12 5.72; H14 -0.79 -1.39 4.45; H15 -1.63 0.80 1.82; H16 -0.30 -1.72 1.85; H17 2.14 -0.01 1.30; Mo(s) -0.49 -1.76 -0.08; Mo(s) -1.50 0.88 -0.05; Mo(s) 1.34 0.85 -0.14; Mo(s) 2.27 -1.75 0.02; H(l) 3.14 2.56 2.63; H(l) -2.92 2.70 2.44; H(l) -2.80 -0.92 2.61"}}, "notes": ["Some of the clean face's values are from a cell of another width."], "doubts": ["Some of these results are doubtful; see the notes after them."], "notes_on_the_results": {"doubts": ["On PET-MAD 11 of 56 starts of AlH3(N(CH3)3)* broke up, so it may split where it reaches the slab, as most of those starts put it in a ready hole in the layer. Its state is only the lowest that stayed whole.", "In rev-vdW-DF2 1 of 3 starts of AlH3(N(CH3)3)* on the clean face didn't stay as they were. The lowest of those became AlH2(N(CH3)3)* + H*, 0.11 eV above the given state, which may be short-lived.", "On PET-MAD 71 of 112 starts of AlH3(N(CH3)3)* on the clean face broke up, so it may split as it lands. Its state is only the lowest that stayed whole."]}, "run_times": ["a search for a fragment's layers with the learned potential PET-MAD (190 atoms): 2,971 s on 16 vCPUs (AMD EPYC).", "anneals by molecular dynamics, and relaxations with a learned potential, and not DFT (140 atoms): 164 s on one shared H100.", "relaxations with a learned potential, and not DFT (140 atoms): 1 s on one shared H100.", "rev-vdW-DF2 relaxation of a slab in our DFT code, 4 runs (140 atoms): 162 to 389 s each on 16 vCPUs (AMD EPYC).", "rev-vdW-DF2 single point on a slab in our DFT code, with a search for lower electronic states, 2 runs (140 atoms): 88 to 511 s each on 16 vCPUs (AMD EPYC).", "a search for a fragment's poses with the learned potential PET-MAD (117 atoms): 1,320 s on 16 vCPUs (AMD EPYC).", "a search for a step's saddles with the learned potential PET-MAD, 2 runs (117 to 157 atoms): 1,078 to 1,380 s each on 16 vCPUs (Intel Xeon).", "a search for a fragment's poses among spectators with the learned potential PET-MAD (157 atoms): 1,764 s on 16 vCPUs (AMD EPYC).", "rev-vdW-DF2 search for a saddle and its ends in our DFT code, with the learned potential PET-MAD choosing the steps (157 atoms): 2,953 s on 16 vCPUs (Intel Xeon).", "r²SCAN+rVV10 single point on a slab in our DFT code, with a search for lower electronic states, 2 runs (140 to 157 atoms): 330 to 853 s each on 16 vCPUs (AMD EPYC, Intel Xeon).", "optB88-vdW single point on a slab in our DFT code, with a search for lower electronic states, 2 runs (140 to 157 atoms): 108 to 112 s each on 16 vCPUs (AMD EPYC).", "RPBE single point on a slab in our DFT code, with a search for lower electronic states, 2 runs (140 to 157 atoms): 78 to 89 s each on 16 vCPUs (AMD EPYC).", "a run of our DFT code that needed more memory (157 atoms): 439 s on 16 vCPUs (AMD EPYC).", "rev-vdW-DF2 single point on a slab in our DFT code, with a search for lower electronic states (157 atoms): 319 s on 32 vCPUs (AMD EPYC).", "rev-vdW-DF2 force constants of an adsorbate by finite differences in our DFT code, 3 runs (157 atoms): 1,147 to 1,976 s each on 16 vCPUs (AMD EPYC, Intel Xeon)."]}